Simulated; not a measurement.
{"formula": "Pd8Zn3As2", "space_group": "Cmmm", "property": "band gap", "method": {"name": "HSE06, without phonons or spin–orbit coupling", "program": "dft", "known_error": "In our tests HSE06 closed several narrow gaps, of up to 0.3 eV, and an optical one of 0.75 eV. A zero can also be false where the real crystal has a lower symmetry."}, "structure": {"cell": {"a": 7.269, "b": 13.173, "c": 4.244}, "sites": [["Pd", "4i", 0, 0.1682, 0], ["Pd", "4i", 0, 0.3865, 0], ["Pd", "8q", 0.2252, 0.1183, 0.5], ["Zn", "2c", 0.5, 0, 0.5], ["Zn", "4g", 0.1918, 0, 0], ["As", "4j", 0, 0.2679, 0.5]], "relaxed_in": "r²SCAN", "starting_structure": "a calculated one from the Alexandria database"}, "values": {"band_gap_eV": 0.0}, "ground_state": {"method": "r²SCAN", "program": "dft", "energy_above_hull_meV_per_atom": 77, "band_gap_eV": 0.0, "magnetic_order": "none"}, "run_times": {"this_property": ["HSE06 single point with band energies (13 atoms, 105 k-points, bands at 12 k-points): 38 s on 16 vCPUs (AMD EPYC)."]}}